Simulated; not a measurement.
{"formula": "Au8Al2Bi", "space_group": "C2/m", "property": "Mössbauer parameters", "of": {"nucleus": "197Au"}, "method": {"name": "r²SCAN", "program": "dft", "known_error": "Those of linear gold(I) were 11 to 38% too small, and those of square-planar gold(III) up to 1.9 mm/s off, most of all where the measured one is near zero."}, "notes": ["Spin–orbit coupling is left out, which can move the gradients at and beside Au and Bi. In our tests it moved some heavy elements' by next to nothing, and Bi's in Bi₂Se₃ by over half.", "The line was fitted to shifts from −1.47 to +2.45 mm/s, so one outside that range may be further off."], "caution": "Some of these results are doubtful; see the notes after them.", "structure": {"cell": {"a": 16.79, "b": 3.769, "c": 6.734, "beta": 107.44}, "sites": [["Au", "4i", 0.0987, 0, 0.455], ["Au", "4i", 0.18, 0, 0.9393], ["Au", "4i", 0.3229, 0, 0.7347], ["Au", "4i", 0.4468, 0, 0.286], ["Al", "4i", 0.2923, 0, 0.3297], ["Bi", "2a", 0, 0, 0]], "relaxed_in": "r²SCAN", "starting_structure": "a calculated one from the Alexandria database"}, "values": {"sites": {"Au1": {"isomer_shift_mm_per_s": null, "quadrupole_splitting_mm_per_s": 1.06, "Vzz_1e21_V_per_m2": 9.64, "asymmetry": 0.45, "Vzz_axis": "at 45° to its shortest bond (to Al)"}, "Au2": {"isomer_shift_mm_per_s": null, "quadrupole_splitting_mm_per_s": -0.51, "Vzz_1e21_V_per_m2": -4.76, "asymmetry": 0.32, "Vzz_axis": "towards a neighbouring Al"}, "Au3": {"isomer_shift_mm_per_s": null, "quadrupole_splitting_mm_per_s": 1.96, "Vzz_1e21_V_per_m2": 17.7, "asymmetry": 0.52, "Vzz_axis": "at 57° to its shortest bond (to Al)"}, "Au4": {"isomer_shift_mm_per_s": null, "quadrupole_splitting_mm_per_s": -0.59, "Vzz_1e21_V_per_m2": -5.06, "asymmetry": 0.76, "Vzz_axis": "towards a neighbouring Au"}}}, "ground_state": {"method": "r²SCAN", "program": "dft", "energy_above_hull_meV_per_atom": 52, "magnetic_order": "none"}, "notes_on_the_results": {"notes": ["The parameters are for atoms at rest. Velocities are for the γ ray of 77.3 keV. The splitting has the sign of eQVzz, for the ground level's tabulated quadrupole moment Q of +547 mb (Stone, IAEA, INDC(NDS)-0833, 2021). A site's number counts its element's sites in the structure's order.", "At Au1 the isomer shift comes out as +1.10 mm/s.", "At Au2 the isomer shift comes out as +0.85 mm/s.", "At Au2, a coarser mesh of k-points changes the quadrupole splitting by 0.03 mm/s.", "At Au3 the isomer shift comes out as +3.27 mm/s.", "At Au4 the isomer shift comes out as +0.80 mm/s.", "By Löwdin's projections in the DFT code, Au1's d orbitals hold 9.70 electrons, and dxy + dx²−y² − (dxz + dyz)/2 − dz² is −0.01, with z along the axis of Vzz; Au3's d orbitals hold 9.66 electrons, and dxy + dx²−y² − (dxz + dyz)/2 − dz² is −0.03, with z along the axis of Vzz; Au4's d orbitals hold 9.72 electrons, and dxy + dx²−y² − (dxz + dyz)/2 − dz² is −0.03, with z along the axis of Vzz. These counts move charge from anions to cations, so they compare only between sites with like neighbours, and to about 0.03 electron. A positive imbalance makes Vzz more positive, but uneven p orbitals, which aren't counted, often outweigh it.", "The isomer shift is against a source in Pt, from the density at the nucleus by a straight line that is fitted to the measured shifts of 12 sites. It misses those by nearly a fifth of their range, so the shift isn't given as a value."]}, "run_times": {"this_property": ["r²SCAN single point with electric field gradients (11 atoms, 1,080 k-points): 49 s on 16 vCPUs (Intel Xeon).", "r²SCAN single point with electric field gradients on a coarser k-mesh as a check (11 atoms, 480 k-points): 52 s on 4 vCPUs (Intel Xeon).", "r²SCAN single point (11 atoms, 450 k-points): 19 s on 16 vCPUs (AMD EPYC).", "Together these used 22 vCPU-minutes."]}}